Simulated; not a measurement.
{"formula": "Cu4AgAl3", "space_group": "Pmma", "property": "electric field gradients and quadrupole couplings", "method": {"name": "r²SCAN", "program": "dft", "known_error": "In our tests on 74 crystals, 83 quadrupole couplings of various elements lay typically 10% from the measured ones, and within 25% four times in five, though small ones can be far off."}, "notes": ["The gradients are for atoms at rest. Vzz is the tensor's principal value of largest size. A coupling is the size of eQVzz/h, for the isotope's tabulated quadrupole moment Q (Stone, IAEA, INDC(NDS)-0833, 2021). A site's number counts its element's sites in the structure's order."], "caution": "Some of these results are doubtful; see the notes after them.", "values": {"sites": {"Cu1": {"Vzz_1e21_V_per_m2": 1.86, "asymmetry": 0.27, "Vzz_axis": "at 35° to its shortest bond (to Al)", "isotope": "63Cu", "quadrupole_coupling_size_MHz": 9.89, "highest_NQR_line_MHz": 5.01}, "Cu2": {"Vzz_1e21_V_per_m2": 1.58, "asymmetry": 0.17, "Vzz_axis": "at 26° to its shortest bond (to Al)", "isotope": "63Cu", "quadrupole_coupling_size_MHz": 8.41, "highest_NQR_line_MHz": 4.23}, "Ag": {"Vzz_1e21_V_per_m2": -1.28, "asymmetry": 0.53}, "Al1": {"Vzz_1e21_V_per_m2": -0.25, "asymmetry": 0.67, "isotope": "27Al", "quadrupole_coupling_size_MHz": 0.878, "highest_NQR_line_MHz": 0.245}, "Al2": {"Vzz_1e21_V_per_m2": 0.64, "asymmetry": 0.15, "isotope": "27Al", "quadrupole_coupling_size_MHz": 2.26, "highest_NQR_line_MHz": 0.674}, "Al3": {"Vzz_1e21_V_per_m2": -0.4, "asymmetry": 0.14, "isotope": "27Al", "quadrupole_coupling_size_MHz": 1.42, "highest_NQR_line_MHz": 0.423}}}, "structure": {"cell": {"a": 8.532, "b": 5.547, "c": 4.494}, "sites": [["Cu", "4g", 0, 0.2615, 0], ["Cu", "4k", 0.25, 0.2646, 0.3645], ["Ag", "2c", 0, 0, 0.5], ["Al", "2d", 0, 0.5, 0.5], ["Al", "2e", 0.25, 0, 0.8933], ["Al", "2f", 0.25, 0.5, 0.8789]], "relaxed_in": "r²SCAN", "starting_structure": "a calculated one from the Alexandria database"}, "ground_state": {"method": "r²SCAN", "program": "dft", "energy_above_hull_meV_per_atom": 45, "magnetic_order": "none"}, "notes_on_the_results": {"notes": ["At Cu1, a coarser mesh of k-points changes the gradient by 11%.", "At Cu2, a coarser mesh of k-points changes the gradient by 7%.", "By Löwdin's projections, Cu1's d orbitals hold 9.73 electrons, and dxy + dx²−y² − (dxz + dyz)/2 − dz² is +0.03, with z along the axis of Vzz; Cu2's d orbitals hold 9.74 electrons, and dxy + dx²−y² − (dxz + dyz)/2 − dz² is +0.02, with z along the axis of Vzz. These counts move charge from anions to cations, so they compare only between sites with like neighbours, and to about 0.03 electron. A positive imbalance makes Vzz more positive, but uneven p orbitals, which aren't counted, often outweigh it.", "At Ag, Al1, Al2 and Al3, a coarser mesh of k-points may change the gradient by up to a quarter, or by 0.04 × 10²¹ V/m² where it is small."]}, "run_times": {"this_property": ["r²SCAN single point with electric field gradients, 2 runs (16 atoms): 16 s (840 k-points) and 18 s (450 k-points) on 16 vCPUs.", "r²SCAN single point (16 atoms, 450 k-points): 17 s on 16 vCPUs (AMD EPYC).", "Together these used 14 vCPU-minutes."]}}